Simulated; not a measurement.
{"material": "amorphous Ge₃₈As₂₁Se₄₁", "nominal_atomic_percent": {"As": 21.0, "Ge": 38.0, "Se": 41.0}, "how_its_cells_were_made": "A learned potential (a NEP) cooled 6 melts of about 100 atoms (starting temperature 1200 K) at 0.7 K/ps, under 0.3 GPa, and another, PET-MAD, annealed them. VASP, in r²SCAN+rVV10 without spin, then relaxed each glass's atoms and volume at 0 K. The melts were cooled under a load, which was chosen to bring six trial glasses near their measured densities. So fast a quench leaves more disorder than a real glass has, and the composition may really crystallise or unmix.", "cell": "Number 4 of 6. One cell's values scatter about the glass's.", "atoms_in_the_cell": {"As": 22, "Ge": 39, "Se": 42}, "structure": {"method": "A learned potential's quench, last relaxed in r²SCAN+rVV10 by our DFT code.", "cubic_cell_side_angstrom": 13.965, "positions_angstrom": {"As": [[4.42, 6.14, 9.41], [11.22, 4.64, 8.68], [8.58, 2.23, 9.61], [7.11, 3.58, 0.75], [6.32, 3.22, 9.89], [12.89, 2.17, 5.93], [12.13, 2.18, 2.78], [12.47, 10.45, 8.39], [1.06, 0.8, 0.42], [3.56, 10.32, 9.17], [9.31, 3.62, 7.5], [3.19, 4.74, 10.99], [8.38, 13.79, 9.15], [8.02, 10.0, 2.52], [3.01, 6.75, 7.46], [1.43, 11.64, 9.6], [8.82, 3.74, 2.51], [4.74, 12.16, 10.34], [9.42, 1.86, 11.89], [3.3, 8.03, 12.81], [2.65, 13.52, 10.68], [12.79, 4.41, 1.96]], "Ge": [[12.4, 6.3, 7.2], [1.58, 12.97, 7.42], [11.58, 12.13, 6.85], [12.88, 2.91, 8.25], [0.83, 9.4, 3.42], [11.19, 8.5, 7.69], [5.09, 13.11, 8.02], [5.38, 11.27, 12.94], [10.35, 12.15, 4.63], [4.64, 5.8, 13.1], [10.74, 10.53, 10.4], [13.73, 4.1, 13.7], [8.74, 10.93, 6.21], [1.76, 6.6, 11.58], [5.42, 6.38, 2.58], [4.21, 8.15, 3.85], [7.31, 0.76, 12.59], [12.34, 7.51, 3.6], [10.47, 5.27, 1.51], [4.29, 8.35, 10.62], [7.03, 4.92, 3.75], [12.77, 0.85, 13.38], [0.47, 1.25, 2.83], [0.76, 6.0, 8.18], [4.5, 11.34, 6.31], [13.09, 11.15, 13.37], [2.43, 12.97, 13.1], [9.65, 12.02, 13.96], [11.11, 8.66, 0.14], [8.57, 4.0, 12.74], [6.93, 10.67, 4.58], [10.6, 0.01, 8.07], [13.45, 13.71, 6.26], [7.6, 8.39, 8.81], [10.5, 1.71, 6.33], [6.13, 9.74, 1.0], [5.71, 3.96, 6.55], [3.9, 2.82, 2.21], [2.12, 11.69, 3.35]], "Se": [[0.71, 7.79, 9.76], [12.59, 9.43, 11.85], [3.65, 5.08, 5.84], [7.73, 10.85, 8.39], [12.71, 12.99, 11.92], [7.23, 1.18, 0.95], [12.58, 5.53, 4.93], [10.15, 7.39, 2.63], [10.01, 8.12, 9.81], [7.08, 0.2, 7.14], [12.83, 9.42, 4.87], [7.28, 5.1, 11.05], [7.51, 5.72, 5.89], [9.49, 0.56, 4.53], [11.83, 10.85, 1.36], [12.64, 2.79, 12.07], [0.96, 3.77, 9.11], [1.41, 11.01, 0.05], [7.54, 12.39, 12.26], [3.34, 0.63, 7.32], [1.92, 2.97, 13.85], [12.37, 0.9, 9.48], [13.8, 13.11, 3.87], [10.16, 5.71, 13.16], [9.59, 8.66, 5.93], [6.55, 8.95, 11.03], [13.9, 7.81, 1.81], [6.66, 7.33, 0.79], [13.66, 6.2, 12.7], [4.43, 13.21, 0.31], [2.08, 2.5, 3.94], [5.75, 2.91, 4.15], [5.36, 12.45, 4.33], [5.44, 9.07, 5.83], [8.31, 12.33, 2.11], [5.39, 1.77, 11.56], [9.01, 9.71, 13.35], [2.06, 7.7, 4.61], [11.12, 0.74, 1.09], [3.48, 5.32, 1.63], [3.92, 9.71, 2.13], [2.12, 11.06, 5.94]]}}, "density": {"method": "The volume that VASP's r²SCAN+rVV10 gave after the learned potential's quench.", "known_error": "It was about 4% under the measured density in 32 chalcogenide glasses and films.", "g_per_cm3": 4.75}, "thermal_conductivity": {"method": "Calculated by the harmonic theory of Allen and Feldman, in r²SCAN+rVV10 without spin, by our plane-wave PAW DFT code. That relaxed the cell's atoms again at its volume, to 0.003 eV/Å, and found its force constants by perturbation theory, at 300 eV and Γ. They were interpolated to 4×4×4 wavevectors. The long-ranged forces of the Born charges are left out in this cell, where the filled and empty levels at that k-point, which may be a defect's, lie within 0.5 eV, and the levels there are smeared by 0.05 eV. A mode's diffusivity sums its couplings to the others by the heat flux, and we gave that sum's delta function a Gaussian's standard deviation of 0.43 meV, which is four spacings of the lower half of the modes. The modes have Bose–Einstein statistics, and the structure is frozen at every temperature. Anharmonicity, the long free paths of sound waves, any electrons' heat and a film's interfaces are left out.", "known_error": "It usually reads low, and it failed its check on changes. For about 35 chalcogenide glasses and films at room temperature, it gave a median of about 0.75 of the measured value, and 0.6 to 1.15 for eight in ten. Most bulk selenides read about 0.7, as did Ge₂Sb₂Te₅, the best-measured film, while one laboratory's films and two Te-rich glasses mostly read high. It followed the changes among bulk Ge–Ga–Se glasses, but among like tellurides it did worse than assuming none. Other temperatures are unchecked, and many such glasses soften or crystallise below 600 K.", "at_300_k_w_per_m_k": 0.19, "along_x_y_and_z_at_300_k_w_per_m_k": [0.204, 0.174, 0.193], "by_temperature_w_per_m_k": {"100 K": 0.168, "150 K": 0.181, "200 K": 0.186, "250 K": 0.189, "300 K": 0.19, "400 K": 0.192, "500 K": 0.193, "600 K": 0.193}}, "run_times": ["r²SCAN+rVV10 relaxation, perturbation theory and Allen–Feldman sums in our DFT code (103 atoms): 1,022 s on 16 vCPUs (AMD EPYC)."]}